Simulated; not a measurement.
{"formula": "Tl2ThAs2O6", "space_group": "C2/m", "property": "orbital make-up of the electronic states", "method": {"name": "r²SCAN+rVV10, with Löwdin's projections of the states", "program": "our DFT code", "known_error": "In our tests on 61 crystals, our DFT code and VASP agreed within 0.05 eV on a centre and 1 point on a share nine times in ten, but another choice of orbitals often changes a share by 10 to 60% of itself, and typically moves a centre by 0.1 eV, or by 0.3 for an early metal's d and 0.7 for a metal's p."}, "notes": ["Our DFT code projects the states on free atoms' orbitals, made orthogonal by Löwdin's method, and our own script averages over energy, so counts and shares are approximate.", "A shell's centre is the mean energy of the middle 80% of its filled states, over all its element's atoms, and its marks are the means around their 10% and 90% points. Its count includes its share of the bonds, so a formally empty shell has one too.", "What a shell has below the lowest energy that is counted, as in the 2s bands of N, O and F, is left out, so its count can be short.", "Energies are from the valence-band top, and states are counted down to −12 eV, or −17 for Tl 6s and As 4s. A shell may have gaps between its marks, so its centre is a mean and needn't be a level. Weight in a distant band can pull a mark far out, and the centre too.", "The shares of the highest filled and the lowest empty state are means over any states that are degenerate with them. Those within 0.3 eV can differ, since a flatter band nearby can outweigh that state.", "In reality the 5f states of Th are much changed by spin–orbit coupling and by correlation, which are left out, so their figures are only a rough guide.", "The rest of the states lies in shells that aren't named, such as most elements' outer s, or in no orbital, as between the atoms. Most metals' empty p shells aren't projected on, so their neighbours' counts and shares take in part of that weight.", "The d shell of Th is wide enough to take in part of the neighbours' states, so its weight in the filled states can be too high.", "The f shell of Th is empty in the free atom, so its count is mixed in from other states, and its weight in the filled states depends much on the projection.", "r²SCAN puts the empty f levels of Th too low, so their share of the lowest empty states can be too high.", "These states are calculated without spin–orbit coupling, which would split Th 5f, Th 6d and Tl 6p.", "The remaining notes are on the crystal's structure and ground state.", "The gap in r²SCAN+rVV10 is typically 20 to 30% too narrow, by our tests.", "With spin–orbit coupling a gap in r²SCAN+rVV10 is usually too narrow, so it needn't be nearer the real one than the gap without."], "structure": {"cell": {"a": 10.494, "b": 6.055, "c": 6.874, "beta": 100.65}, "sites": [["Tl", "4i", 0.3095, 0, 0.797], ["Th", "2a", 0, 0, 0], ["As", "4i", 0.3711, 0, 0.3067], ["O", "4i", 0.2099, 0, 0.1708], ["O", "8j", 0.0661, 0.2799, 0.8157]], "relaxed_in": "r²SCAN+rVV10", "starting_structure": "a calculated one from the Alexandria database"}, "values": {"filled_shells": {"Tl 6s": {"electrons_per_atom": 1.9, "centre_eV": -3.88, "lower_mark_eV": -6.0, "upper_mark_eV": -1.1}, "Tl 6p": {"electrons_per_atom": 0.6, "centre_eV": -3.01, "lower_mark_eV": -5.2, "upper_mark_eV": -1.0}, "Th 6d": {"electrons_per_atom": 1.5, "centre_eV": -4.31, "lower_mark_eV": -7.4, "upper_mark_eV": -2.0}, "Th 5f": {"electrons_per_atom": 0.7, "centre_eV": -3.05, "lower_mark_eV": -5.8, "upper_mark_eV": -1.2}, "As 4s": {"electrons_per_atom": 1.2, "centre_eV": -7.47, "lower_mark_eV": -11.1, "upper_mark_eV": -0.8}, "As 4p": {"electrons_per_atom": 1.8, "centre_eV": -4.22, "lower_mark_eV": -6.0, "upper_mark_eV": -0.9}, "O 2p": {"electrons_per_atom": 4.8, "centre_eV": -3.16, "lower_mark_eV": -6.2, "upper_mark_eV": -1.4}}, "shares_within_0.3_eV_of_the_valence_band_top_percent": {"O 2p": 50, "As 4p": 16, "As 4s": 14, "Tl 6s": 12, "Th 5f": 2, "Tl 6p": 1, "Th 6d": 1, "the rest": 3}, "shares_within_0.3_eV_of_the_conduction_band_bottom_percent": {"Tl 6p": 49, "As 4p": 19, "O 2p": 9, "Th 5f": 3, "Th 6d": 3, "As 4s": 1, "Tl 6s": 1, "the rest": 14}, "shares_of_the_highest_filled_state_percent": {"O 2p": 50, "As 4p": 17, "As 4s": 15, "Tl 6s": 10, "Th 5f": 4, "the rest": 4}, "shares_of_the_lowest_empty_state_percent": {"Tl 6p": 50, "As 4p": 20, "O 2p": 8, "Th 6d": 3, "Th 5f": 2, "Tl 6s": 1, "As 4s": 1, "the rest": 16}}, "ground_state": {"method": "r²SCAN+rVV10", "program": "our DFT code", "energy_above_hull_meV_per_atom": 68, "magnetic_order": "none"}, "run_times": {"this_property": ["Our DFT code, r²SCAN+rVV10 single point with density of states (11 atoms, 100 k-points, 968-point k-mesh for the density of states): 36 s on 16 vCPUs (Intel Xeon)."]}}